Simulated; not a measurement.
{"material": "I4/mmm In(001) on Pnma Ca₂GeO₄(100)", "family": "metals on semiconductors and insulators", "design": {"substrate": "Ca2GeO4", "film": "In", "fit": 1}, "method": "One abrupt interface between two stoichiometric slabs in vacuum, at 0 K, with the film strained to the substrate. Indices are on the axes of each space group's standard setting. Each crystal was relaxed beforehand in r²SCAN+rVV10 in VASP. The learned potential PET-MAD ranked its faces and endings, and with D3 chose the arrangement, and but for magnetic metals and some other magnets set the film's thinning and inner displacements and each slab's far face, which DFT holds as they are. r²SCAN+rVV10 in our DFT code (PAW, 480 eV, dipole correction) relaxed up to 6 Å on each side of the interface, and the same atoms of each slab alone, for up to three pairs of endings. The values are those of the pair with the highest work of separation less the cost of its two cuts, which is the potential's less what the bare slabs gain in DFT. Band edges are those of the unstrained bulk crystals in HSE06, plus any spin–orbit shift from r²SCAN in VASP, lined up by the atoms' potentials in each slab's middle, and followed to the interface along any field there.", "check_against_measurements": {"summary": "The barriers were compared with published measurements on 249 pairs, whatever face was measured and with a pair's two barriers related by its measured gap, and were 0.45 eV off for electrons and 0.53 for holes (root mean square), with the largest misses on wide gaps. Their differences between two substrates under one metal beat predicting none, though for electrons only narrowly without the gaps of over 5 eV, but those between two metals on one substrate didn't: they were 0.44 eV off against 0.38, though 70% of those measured at 0.2 eV or more had the right sign. The works were compared with those of 62 pairs, mostly from liquid drops on ceramics or glass and then raised by 28% (the median by which the solid metals' calculated surface energies exceed their liquids' measured surface tensions), and were 0.76 J/m² too high on average, most of all on nitrides, SiC and diamond, and their differences were worse than predicting none (1.04 against 0.54 J/m²). The dipole is unchecked. Where two metals' barriers were calculated to differ by 0.65 eV or more, the measured difference was typically a third of that, so a ranking of metals is the calculation's, and may not hold in real contacts. The 25 electron barriers that were calculated at 0.6 eV or less, with 1.5 eV or more for holes, were 0.5 eV too low on average. About a fifth of the library was added after this comparison: most of its magnets, ordered alloys and semimetals, every crystal of over 24 atoms, and those with Pr, Nd or a noble gas. Eleven electron barriers with those metals, seven of them Cr's, were then 0.77 eV off, or 0.43 without Cr on BN, which was 2.2 eV too low. Three more were stopped unfinished.", "properties": {"electron barrier": {"bar": "missed, with an error in a change of substrate of 0.63 eV, against a bar of 0.40 and 1.31 for predicting no change", "least_change_taken_as_resolved": "0.65 eV"}, "hole barrier": {"bar": "missed, with an error in a change of substrate of 0.80 eV, against a bar of 0.40 and 1.71 for predicting no change", "least_change_taken_as_resolved": "0.8 eV"}}, "failed": {"a barrier's change between two metals on one substrate": "an error of 0.44 eV, against a bar of 0.40 and 0.38 for predicting no change", "work of separation": "an error in a change of 1.04 J/m², against a bar of 0.45 and 0.54 for predicting no change"}}, "warnings": ["Only those faces of Ca₂GeO₄ that have small cells were tried, so it may have one of lower energy.", "Nothing tests how far the two crystals would react in time, or whether this interface could be grown. Other faces, endings or oxygen contents can give very different values."], "caution": "Some of these results are doubtful; see the notes after them.", "substrate": {"formula": "Ca2GeO4", "space_group": "Pnma", "face": "(100)", "cells_in_the_ending": 1, "outer_planes_before_relaxing": "Ca, O₂ at 0.6 Å, GeO at 1.4 Å, O at 2.0 Å", "on_the_relaxed_bare_face": "each element's outermost atom lies at a depth of 0.0 Å for Ca, 0.4 Å for O and 1.1 Å for Ge", "hse06_gap_eV": 5.45, "r2scan_rvv10_gap_without_spin_orbit_coupling_eV": 4.23, "spin_orbit_coupling_included": true, "bare_ionisation_energy_eV": 5.59, "bare_electron_affinity_eV": 0.14}, "film": {"formula": "In", "space_group": "I4/mmm", "face": "(001)", "cells_in_the_ending": 1, "outer_planes_before_relaxing": "In, In at 2.4 Å", "note": "The lattice lengths are the unstrained crystal's, and the bare levels the strained film's.", "bare_work_function_eV": 4.09}, "fit": "10 cells of In(001) on 3 of Ca₂GeO₄(100), with [100] along [010], in 106.4 Å² and 218 atoms; the film is strained by +2.4% and −5.0% in the plane and +3.1% along its normal", "values": {"electron_barrier_eV": 1.55, "hole_barrier_eV": 3.9, "work_of_separation_J_per_m2": 0.68, "shortest_distance_across_A": 2.33, "interface_dipole_eV": 2.4}, "standard_errors": {}, "definitions": {"electron_barrier_eV": "The substrate's conduction edge less the Fermi level.", "hole_barrier_eV": "The Fermi level less the substrate's valence edge.", "work_of_separation_J_per_m2": "The energy to part the interface into two relaxed slabs, with the film still strained.", "shortest_distance_across_A": "The shortest distance between an atom of the substrate and one of the film.", "interface_dipole_eV": "How far joining raises the film's levels against the substrate's, from where a common vacuum level puts them."}, "search": ["the learned potential PET-MAD, with D3's dispersion, relaxed 32 placings, and has a work of separation of 0.67 J/m² for this one", "Ca₂GeO₄ ends, before relaxing and in one cell of its face, in Ca, O₂ at 0.6 Å, GeO at 1.4 Å, O at 2.0 Å"], "other_endings": [], "bonding": "shortest distance across 2.33 Å (In–O, the film's atom first); contacts within 1.17 times their covalent radii and 0.7 Å of both atoms' shortest: In–O 1.9 per nm² at 2.33–2.43 Å, In–Ca 5.6 per nm² at 3.19–3.69 Å", "structure": {"cell_A": [[0.0, 6.769, 0.0], [-15.711, 0.0, 0.0], [0.0, 0.0, 48.0]], "symbols": "Ca O O Ge O O Ca Ca O O Ge O O Ca Ca O O Ge O O Ca Ca O O Ge O O Ca Ca O O Ge O O Ca Ca O O Ge O O Ca Ca O O Ge O O Ca Ca O O Ge O O Ca Ca O O Ge O O Ca Ca O O Ge O O Ca Ca O O Ge O O Ca Ca O O Ge O O Ca Ca O O Ge O O Ca Ca O O Ge O O Ca Ca O O Ge O O Ca Ca O O Ge O O Ca Ca O O Ge O O Ca Ca O O Ge O O Ca Ca O O Ge O O Ca Ca O O Ge O O Ca Ca O O Ge O O Ca Ca O O Ge O O Ca Ca O O Ge O O Ca Ca O O Ge O O Ca In In In In In In In In In In In In In In In In In In In In In In In In In In In In In In In In In In In In In In In In In In In In In In In In In In", "substrate_atoms": 168, "positions_from_the_learned_potential_A": [[-7.68, 1.69, 7.19], [-6.76, 3.6, 7.57], [-6.76, 6.56, 7.58], [-7.42, 5.08, 8.28], [-9.14, 5.08, 8.48], [-8.99, 1.69, 8.89], [-10.43, 6.72, 9.39], [-10.43, 3.43, 9.39], [-6.66, 5.07, 9.91], [-6.47, 1.69, 10.4], [-8.2, 1.69, 10.52], [-8.97, 3.08, 11.27], [-8.97, 0.3, 11.27], [-7.88, 5.08, 11.85], [-5.28, 1.69, 12.53], [-6.37, 3.68, 13.17], [-6.37, 6.48, 13.17], [-5.6, 5.08, 13.94], [-9.09, 5.08, 13.98], [-9.36, 1.69, 14.51], [-7.86, 0.0, 15.04], [-7.86, 3.38, 15.04], [-6.35, 5.08, 15.56], [-6.62, 1.69, 16.09], [-10.11, 1.69, 16.13], [-9.34, 3.09, 16.9], [-9.34, 0.29, 16.9], [-10.43, 5.08, 17.54], [-7.81, 1.69, 18.21], [-6.72, 3.68, 18.85], [-6.72, 6.48, 18.85], [-7.5, 5.08, 19.62], [-9.24, 5.08, 19.66], [-8.97, 1.69, 20.19], [-10.47, 0.0, 20.71], [-10.47, 3.38, 20.71], [-6.74, 5.08, 21.24], [-6.47, 1.69, 21.77], [-8.22, 1.69, 21.81], [-8.99, 3.09, 22.58], [-8.99, 0.29, 22.58], [-7.9, 5.08, 23.22], [-5.25, 1.69, 23.86], [-6.35, 3.68, 24.54], [-6.36, 6.47, 24.5], [-5.58, 5.09, 25.27], [-9.08, 5.08, 25.38], [-9.3, 1.72, 25.8], [-7.81, 0.04, 26.3], [-7.8, 3.38, 26.34], [-6.36, 5.11, 26.9], [-6.68, 1.69, 27.54], [-10.11, 1.71, 27.37], [-9.31, 3.08, 28.21], [-9.32, 0.32, 28.18], [-10.25, 5.08, 28.71], [-2.45, 1.69, 7.19], [-1.52, 3.6, 7.57], [-1.52, 6.56, 7.58], [-2.18, 5.08, 8.28], [-3.9, 5.08, 8.48], [-3.75, 1.69, 8.89], [-5.19, 6.72, 9.39], [-5.19, 3.43, 9.39], [-1.42, 5.07, 9.91], [-1.23, 1.69, 10.4], [-2.97, 1.69, 10.52], [-3.74, 3.08, 11.27], [-3.73, 0.3, 11.27], [-2.64, 5.08, 11.85], [-0.04, 1.69, 12.53], [-1.13, 3.68, 13.17], [-1.13, 6.48, 13.17], [-0.36, 5.08, 13.94], [-3.85, 5.08, 13.98], [-4.13, 1.69, 14.51], [-2.62, 0.0, 15.04], [-2.62, 3.38, 15.04], [-1.11, 5.08, 15.56], [-1.39, 1.69, 16.09], [-4.88, 1.69, 16.13], [-4.11, 3.09, 16.9], [-4.11, 0.29, 16.9], [-5.2, 5.08, 17.54], [-2.58, 1.69, 18.21], [-1.49, 3.68, 18.85], [-1.49, 6.48, 18.85], [-2.26, 5.08, 19.62], [-4.0, 5.08, 19.66], [-3.73, 1.69, 20.19], [-5.24, 0.0, 20.71], [-5.24, 3.38, 20.71], [-1.51, 5.08, 21.24], [-1.23, 1.69, 21.77], [-2.98, 1.69, 21.81], [-3.75, 3.09, 22.58], [-3.75, 0.29, 22.58], [-2.66, 5.08, 23.22], [-0.05, 1.69, 23.87], [-1.14, 3.68, 24.55], [-1.15, 6.48, 24.56], [-0.38, 5.07, 25.3], [-3.85, 5.08, 25.36], [-4.21, 1.64, 25.94], [-2.63, 0.02, 26.42], [-2.64, 3.36, 26.41], [-1.13, 5.07, 26.94], [-1.36, 1.69, 27.25], [-4.92, 1.73, 27.56], [-4.22, 3.2, 28.21], [-4.21, 0.31, 28.37], [-5.19, 5.07, 28.77], [-12.92, 1.69, 7.19], [-11.99, 3.6, 7.57], [-11.99, 6.56, 7.58], [-12.66, 5.08, 8.28], [-14.37, 5.08, 8.48], [-14.23, 1.69, 8.89], [-15.66, 6.72, 9.39], [-15.66, 3.43, 9.39], [-11.89, 5.07, 9.91], [-11.71, 1.69, 10.4], [-13.44, 1.69, 10.52], [-14.21, 3.08, 11.27], [-14.21, 0.3, 11.27], [-13.11, 5.08, 11.85], [-10.52, 1.69, 12.53], [-11.61, 3.68, 13.17], [-11.61, 6.48, 13.17], [-10.83, 5.08, 13.94], [-14.32, 5.08, 13.98], [-14.6, 1.69, 14.51], [-13.09, 0.0, 15.04], [-13.09, 3.38, 15.04], [-11.58, 5.08, 15.56], [-11.86, 1.69, 16.09], [-15.35, 1.69, 16.13], [-14.58, 3.09, 16.9], [-14.58, 0.29, 16.9], [-15.67, 5.08, 17.54], [-13.05, 1.69, 18.21], [-11.96, 3.68, 18.85], [-11.96, 6.48, 18.85], [-12.73, 5.08, 19.62], [-14.48, 5.08, 19.66], [-14.2, 1.69, 20.19], [0.0, 0.0, 20.71], [0.0, 3.38, 20.71], [-11.98, 5.08, 21.24], [-11.71, 1.69, 21.77], [-13.45, 1.69, 21.81], [-14.22, 3.09, 22.58], [-14.22, 0.29, 22.58], [-13.13, 5.08, 23.22], [-10.53, 1.7, 23.84], [-11.59, 3.69, 24.54], [-11.59, 6.48, 24.55], [-10.82, 5.08, 25.29], [-14.34, 5.08, 25.39], [-14.54, 1.68, 25.83], [-13.07, 0.02, 26.39], [-13.07, 3.36, 26.37], [-11.56, 5.07, 26.94], [-11.82, 1.7, 27.29], [-15.37, 1.69, 27.4], [-14.61, 3.09, 28.21], [-14.63, 0.31, 28.25], [-15.53, 5.07, 28.71], [-10.57, 1.89, 40.81], [-9.0, 3.58, 38.4], [-10.57, 1.89, 36.01], [-8.38, 3.43, 33.54], [-10.83, 1.76, 31.26], [-7.43, 1.89, 40.81], [-5.86, 3.58, 38.4], [-7.43, 1.89, 36.01], [-6.04, 2.58, 31.65], [-8.05, 1.64, 29.62], [-4.29, 1.89, 40.81], [-2.72, 3.58, 38.4], [-4.29, 1.89, 36.01], [-2.87, 3.32, 33.62], [-3.69, 1.03, 30.54], [-1.15, 1.89, 40.81], [-15.29, 3.58, 38.4], [-1.15, 1.89, 36.01], [-15.34, 3.67, 33.62], [-1.02, 2.21, 31.18], [-13.72, 1.89, 40.81], [-12.14, 3.58, 38.4], [-13.72, 1.89, 36.01], [-12.2, 3.3, 33.72], [-13.82, 1.71, 30.12], [-10.57, 5.27, 40.81], [-9.0, 0.19, 38.4], [-10.57, 5.28, 36.01], [-9.04, 0.3, 33.62], [-10.44, 4.91, 31.88], [-7.43, 5.27, 40.81], [-5.86, 0.19, 38.4], [-7.43, 5.28, 36.01], [-5.95, 0.38, 33.72], [-7.53, 5.59, 31.19], [-4.29, 5.27, 40.81], [-2.72, 0.19, 38.4], [-4.29, 5.28, 36.01], [-2.64, 0.2, 33.78], [-4.57, 5.16, 32.03], [-1.15, 5.27, 40.81], [-15.29, 0.19, 38.4], [-1.15, 5.28, 36.01], [-15.26, 0.29, 33.27], [-1.57, 5.36, 31.39], [-13.72, 5.27, 40.81], [-12.14, 0.19, 38.4], [-13.72, 5.28, 36.01], [-12.23, 0.13, 33.63], [-13.45, 5.06, 31.37]], "relaxed_positions_A": [[-7.68, 1.69, 7.19], [-6.76, 3.6, 7.57], [-6.76, 6.56, 7.58], [-7.42, 5.08, 8.28], [-9.14, 5.08, 8.48], [-8.99, 1.69, 8.89], [-10.43, 6.72, 9.39], [-10.43, 3.43, 9.39], [-6.66, 5.07, 9.91], [-6.47, 1.69, 10.4], [-8.2, 1.69, 10.52], [-8.97, 3.08, 11.27], [-8.97, 0.3, 11.27], [-7.88, 5.08, 11.85], [-5.28, 1.69, 12.53], [-6.37, 3.68, 13.17], [-6.37, 6.48, 13.17], [-5.6, 5.08, 13.94], [-9.09, 5.08, 13.98], [-9.36, 1.69, 14.51], [-7.86, 0.0, 15.04], [-7.86, 3.38, 15.04], [-6.35, 5.08, 15.56], [-6.62, 1.69, 16.09], [-10.11, 1.69, 16.13], [-9.34, 3.09, 16.9], [-9.34, 0.29, 16.9], [-10.43, 5.08, 17.54], [-7.81, 1.69, 18.21], [-6.72, 3.68, 18.85], [-6.72, 6.48, 18.85], [-7.5, 5.08, 19.62], [-9.24, 5.08, 19.66], [-8.97, 1.69, 20.19], [-10.47, 0.0, 20.71], [-10.47, 3.38, 20.71], [-6.74, 5.08, 21.24], [-6.47, 1.69, 21.77], [-8.22, 1.69, 21.81], [-8.99, 3.09, 22.58], [-8.99, 0.29, 22.58], [-7.9, 5.08, 23.22], [-5.27, 1.69, 23.89], [-6.35, 3.68, 24.51], [-6.36, 6.47, 24.49], [-5.59, 5.08, 25.27], [-9.08, 5.08, 25.35], [-9.3, 1.71, 25.81], [-7.82, 0.03, 26.35], [-7.82, 3.38, 26.37], [-6.36, 5.1, 26.89], [-6.6, 1.69, 27.28], [-10.11, 1.71, 27.39], [-9.37, 3.1, 28.21], [-9.37, 0.31, 28.2], [-10.32, 5.09, 28.78], [-2.45, 1.69, 7.19], [-1.52, 3.6, 7.57], [-1.52, 6.56, 7.58], [-2.18, 5.08, 8.28], [-3.9, 5.08, 8.48], [-3.75, 1.69, 8.89], [-5.19, 6.72, 9.39], [-5.19, 3.43, 9.39], [-1.42, 5.07, 9.91], [-1.23, 1.69, 10.4], [-2.97, 1.69, 10.52], [-3.74, 3.08, 11.27], [-3.73, 0.3, 11.27], [-2.64, 5.08, 11.85], [-0.04, 1.69, 12.53], [-1.13, 3.68, 13.17], [-1.13, 6.48, 13.17], [-0.36, 5.08, 13.94], [-3.85, 5.08, 13.98], [-4.13, 1.69, 14.51], [-2.62, 0.0, 15.04], [-2.62, 3.38, 15.04], [-1.11, 5.08, 15.56], [-1.39, 1.69, 16.09], [-4.88, 1.69, 16.13], [-4.11, 3.09, 16.9], [-4.11, 0.29, 16.9], [-5.2, 5.08, 17.54], [-2.58, 1.69, 18.21], [-1.49, 3.68, 18.85], [-1.49, 6.48, 18.85], [-2.26, 5.08, 19.62], [-4.0, 5.08, 19.66], [-3.73, 1.69, 20.19], [-5.24, 0.0, 20.71], [-5.24, 3.38, 20.71], [-1.51, 5.08, 21.24], [-1.23, 1.69, 21.77], [-2.98, 1.69, 21.81], [-3.75, 3.09, 22.58], [-3.75, 0.29, 22.58], [-2.66, 5.08, 23.22], [-0.05, 1.69, 23.88], [-1.12, 3.69, 24.5], [-1.13, 6.47, 24.51], [-0.36, 5.08, 25.27], [-3.85, 5.08, 25.34], [-4.08, 1.65, 25.83], [-2.6, 0.01, 26.4], [-2.61, 3.36, 26.38], [-1.1, 5.07, 26.91], [-1.33, 1.69, 27.18], [-4.88, 1.73, 27.42], [-4.19, 3.18, 28.12], [-4.19, 0.3, 28.25], [-5.16, 5.04, 28.74], [-12.92, 1.69, 7.19], [-11.99, 3.6, 7.57], [-11.99, 6.56, 7.58], [-12.66, 5.08, 8.28], [-14.37, 5.08, 8.48], [-14.23, 1.69, 8.89], [-15.66, 6.72, 9.39], [-15.66, 3.43, 9.39], [-11.89, 5.07, 9.91], [-11.71, 1.69, 10.4], [-13.44, 1.69, 10.52], [-14.21, 3.08, 11.27], [-14.21, 0.3, 11.27], [-13.11, 5.08, 11.85], [-10.52, 1.69, 12.53], [-11.61, 3.68, 13.17], [-11.61, 6.48, 13.17], [-10.83, 5.08, 13.94], [-14.32, 5.08, 13.98], [-14.6, 1.69, 14.51], [-13.09, 0.0, 15.04], [-13.09, 3.38, 15.04], [-11.58, 5.08, 15.56], [-11.86, 1.69, 16.09], [-15.35, 1.69, 16.13], [-14.58, 3.09, 16.9], [-14.58, 0.29, 16.9], [-15.67, 5.08, 17.54], [-13.05, 1.69, 18.21], [-11.96, 3.68, 18.85], [-11.96, 6.48, 18.85], [-12.73, 5.08, 19.62], [-14.48, 5.08, 19.66], [-14.2, 1.69, 20.19], [0.0, 0.0, 20.71], [0.0, 3.38, 20.71], [-11.98, 5.08, 21.24], [-11.71, 1.69, 21.77], [-13.45, 1.69, 21.81], [-14.22, 3.09, 22.58], [-14.22, 0.29, 22.58], [-13.13, 5.08, 23.22], [-10.52, 1.7, 23.88], [-11.59, 3.69, 24.51], [-11.59, 6.47, 24.52], [-10.82, 5.08, 25.28], [-14.32, 5.08, 25.36], [-14.51, 1.69, 25.79], [-13.05, 0.02, 26.37], [-13.05, 3.37, 26.37], [-11.55, 5.08, 26.93], [-11.82, 1.7, 27.24], [-15.34, 1.69, 27.35], [-14.61, 3.09, 28.18], [-14.61, 0.3, 28.19], [-15.52, 5.07, 28.7], [-9.35, 1.89, 40.97], [-7.77, 3.58, 38.56], [-9.35, 1.9, 36.16], [-7.96, 3.5, 33.81], [-11.14, 1.74, 31.29], [-6.2, 1.89, 40.97], [-4.63, 3.58, 38.56], [-6.2, 1.9, 36.16], [-6.0, 2.63, 31.54], [-8.42, 1.62, 30.01], [-3.06, 1.89, 40.97], [-1.49, 3.58, 38.56], [-3.06, 1.9, 36.16], [-2.97, 3.34, 33.5], [-3.71, 1.07, 30.4], [0.08, 1.89, 40.97], [-14.06, 3.58, 38.56], [0.08, 1.9, 36.16], [-15.51, 3.62, 33.53], [-1.01, 1.94, 31.21], [-12.49, 1.89, 40.97], [-10.92, 3.58, 38.56], [-12.49, 1.9, 36.16], [-12.56, 3.32, 33.6], [-13.92, 1.66, 30.13], [-9.35, 5.28, 40.97], [-7.77, 0.2, 38.56], [-9.35, 5.28, 36.16], [-9.18, 0.33, 33.56], [-10.41, 4.65, 32.06], [-6.2, 5.28, 40.97], [-4.63, 0.2, 38.56], [-6.2, 5.28, 36.16], [-6.13, 0.41, 33.6], [-7.6, 5.5, 31.25], [-3.06, 5.28, 40.97], [-1.49, 0.2, 38.56], [-3.06, 5.28, 36.16], [-2.78, 0.24, 33.68], [-4.58, 5.29, 31.93], [0.08, 5.28, 40.97], [-14.06, 0.2, 38.56], [0.08, 5.28, 36.16], [-15.33, 0.19, 33.49], [-1.48, 5.3, 31.41], [-12.49, 5.28, 40.97], [-10.92, 0.2, 38.56], [-12.49, 5.28, 36.16], [-12.27, 0.1, 33.61], [-13.5, 5.24, 31.36]], "largest_force_eV_per_A": 0.047}, "notes_on_the_results": {"known_limit": "Against measurements of liquid metals on crystals with a gap, this method's works of separation did worse than predicting no change. They are those of ideal, clean faces, and can be many times the measured ones, above all on diamond, SiC and nitrides. ", "warnings": ["The joined cell has rearranged, moving an atom of In in In by 2.7 Å, and another search could end elsewhere.", "The crystals have begun to react or mix, and the values include that. These atoms have lost at least half of their shortest bonds to their own crystal, and are bonded to the other: 1 In of In (from In to O).", "The calculated cell of In differs in shape from its measured one by over 5%, so the fit and the strains may not be the real crystal's.", "In the joined cell, through much of the slab of In, some distances between neighbours have changed by about 0.4 Å beyond any strain, so it may no longer have the structure that is named."]}, "run_times": ["structure search with the learned potential PET-MAD and D3 (218 atoms): 435 s on 16 vCPUs (Intel Xeon).", "r²SCAN+rVV10 potentials and edges of a bulk crystal in our DFT code (28 atoms): 8 s on 16 vCPUs (AMD EPYC).", "HSE06 band edges of a bulk crystal in our DFT code (28 atoms): 22 s on 60 vCPUs (AMD EPYC).", "r²SCAN+rVV10 relaxation of a slab in our DFT code, 3 runs (50 to 218 atoms): 116 to 3,540 s each on 16 vCPUs (AMD EPYC, Intel Xeon).", "r²SCAN+rVV10 single point of a slab in our DFT code (218 atoms): 545 s on 60 vCPUs (AMD EPYC).", "r²SCAN+rVV10 single point of a slab in our DFT code, 2 runs (50 to 168 atoms): 70 to 292 s each on 16 vCPUs (Intel Xeon)."]}